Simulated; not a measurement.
{"subject": "Diffusion of one Mo adatom on Ru(0001) with Zr in a quarter of its top layer", "series": ["Adatoms on Ru(0001) with Zr in a quarter of its top layer, in which the adatom changes", "Mo adatoms on Ru(0001), with a solute in a quarter of its top layer, in which the solute changes"], "substrate": "The cell has Ru₆₀Zr₄ and one adatom, in 10.79 × 10.79 Å at 60°, and is 21.9 Å high. It was cut from the hcp crystal (a = 2.697 Å in r²SCAN+rVV10, and r²SCAN+rVV10's c/a of 1.577), with close-packed rows along x, and its lowest 32 atoms are held. The added element's arrangement is a chosen model, p(2×2), and wasn't compared with others, such as mixed, clustered or misfitted ones. The clean slab was relaxed in each semilocal method, also from one random shake, which found nothing lower by over 0.02 eV. No other reconstruction was tried, whatever the real face does.", "method": {"r²SCAN+rVV10": "Plane-wave PAW in the DFT code, with a cutoff of 450 eV (the middle of a smooth one), 3 × 3 k-points centred on Γ, Gaussian smearing of 0.15 eV extrapolated to zero, and a dipole correction. Spin is collinear, with a free moment. Each site and saddle is converged to 0.03 eV/Å on DFT's own forces, and each saddle's DFT curvature along its path is negative or nearly zero, unless a doubt says otherwise. Forces had an SCF tolerance of 1e-6 eV an atom, which is looser than the default. Each energy had the default, and the program's search for lower electronic states.", "PBEsol": "Converged in the same way at its own lattice constant (-0.2%), with a cutoff of 420 eV. Its points began at r²SCAN+rVV10's, and it had no search of its own for other sites or paths.", "RPBE": "Converged in the same way at its own lattice constant (+1.4%), with a cutoff of 420 eV. Its points began at r²SCAN+rVV10's, and it had no search of its own for other sites or paths.", "search": "The learned potential PET-MAD-S v1.6.0, corrected to this case's 19 r²SCAN+rVV10 points, proposed the structures. From 9 unlike places it found 2 sites and traced 1 path between sites, and 1 exchange with one surface atom, of which DFT followed the lowest if it came within about 0.6 eV of the hops. Every energy here is DFT's, but which sites a saddle joins, and the stability of each point in other directions, rest on that corrected potential. An exchange that DFT didn't follow can still end far below the adatom's lowest site.", "left_out": "The energies have no zero-point or thermal part, and no spin–orbit coupling. The cell is neutral, and the surface has no defects but those named."}, "known_errors": ["No measurement on a strained, capped, alloyed or partly covered metal was compared. Against 87 measured barriers on flat faces, mostly of metals, r²SCAN+rVV10's median error is 26% (0.08 eV), more often too high than too low, which misses our mark of 20%. Between cases that share an adatom or a substrate and differ by over 0.1 eV, it has the right order in 169 of 186 pairs, with a mean error of 47% of the mean difference. The measurements have errors too, and those of different laboratories sometimes differ severalfold. On the 67 that all three have, the median errors are 25% in r²SCAN+rVV10, 26% in PBEsol and 19% in RPBE.", "Against 26 measured adsorption energies of metal atoms, nearly all on metals, r²SCAN+rVV10's median error is 26% (0.53 eV; always guessing the measured median gives 15%), and it binds too strongly in 21. That misses our mark of 10%.", "A harder search from other starts, begun on another potential, was made for 24 random cases of this sort. It changed none of 31 barriers by over 0.03 eV, and 2 more had a value in only one of the searches. Rearranged structures are only met by chance, and it met one over 0.1 eV below the usual search's lowest in 1 of those cases. In one its lowest site was 1.6 eV (20%) higher.", "In 15 random cases on flat metals, two more layers with a finer k-mesh and more vacuum changed barriers by a mean of 0.01 eV (2% of their mean size) and at most 0.03 eV, and adsorption energies by a mean of 0.04 eV (1% or less of their mean size) and at most 0.14 eV. In 1 case the larger cell gave no barrier. In one more the two cells' lowest sites were unlike structures, 2.8 eV apart.", "In 11 random cases on flat metals, a wider cell changed barriers by a mean of 0.01 eV (3% of their mean size) and at most 0.07 eV, and adsorption energies by a mean of 0.04 eV (1% of their mean size) and at most 0.11 eV. In one more the two cells' lowest sites were unlike structures, 1.1 eV apart."], "meanings": "An adsorption energy is from the clean slab and the free atom, and is negative where the atom binds. A barrier for hopping is the highest saddle on the lowest route that was found from the adatom's lowest site to a copy of it, less that site's energy. A structure counts as rearranged, and not as a site, if an atom of the slab has left its place, or if the adatom lies over 2 Å below where it would touch the slab from above (by covalent radii).", "energies_eV": {"barrier for hopping, in the easiest direction": {"r²SCAN+rVV10": 2.128, "PBEsol": 2.109, "RPBE": 1.974}, "adsorption energy": {"r²SCAN+rVV10": -5.571, "PBEsol": -6.611, "RPBE": -5.32}}, "agreement_between_methods": ["The barrier for hopping spans 0.154 eV among these 3 methods, or 7% of their mean size.", "The adsorption energy spans 1.291 eV among these 3 methods, or 22% of their mean size.", "They agree on the sign of each energy that more than one of them gives."], "rates_per_second": {"about": "At 25, 100, 250 and 400 °C, for crossing one copy of that saddle from the site that its barrier counts from, by transition-state theory with no tunnelling or recrossing. Every method takes r²SCAN+rVV10's prefactors, which treat the adatom alone, on a held slab, as a quantum harmonic oscillator. The prefactors haven't been checked against measurements, and an error of 0.1 eV in a barrier changes a rate 49-fold at 25 °C and 5.6-fold at 400 °C.", "hopping, in the easiest direction": {"prefactor": "5.0e12, 4.9e12, 4.9e12, 4.9e12 (from vibrations of 4.0, 4.0 and 7.5 THz at the site, and 3.3 and 7.6 THz across the saddle)", "r²SCAN+rVV10": "5.3e-24, 8.9e-17, 1.5e-8, 5.7e-4", "PBEsol": "1.1e-23, 1.6e-16, 2.4e-8, 7.9e-4", "RPBE": "2.1e-21, 1.1e-14, 4.7e-7, 8.1e-3", "fastest_over_slowest": "4.0e2, 1.2e2, 30, 14"}}, "routes_in_r²SCAN+rVV10": {"barrier for hopping, in the easiest direction": "Routes of this height span the whole plane. On the corrected potential one of them has 2 moves, of 3.1 and 3.1 Å, and advances by (-5.4, 0.0) Å."}, "sites_and_saddles_in_r²SCAN+rVV10": {"lowest site": {"place": "an hcp hollow (above an atom of the second layer)", "nearest_neighbours_A": "3 Ru at 2.34", "height_over_the_clean_slab's_outermost_atom_A": 1.31, "most_displaced_atom_of_the_slab": "Ru, by 0.14 Å", "adatom's_Bader_charge_e": 0.24, "adatom's_Hirshfeld_moment_muB": 0.0, "change_in_the_work_function_eV": -0.37, "atoms_around_the_adatom_A": "Mo 0.00 0.00 0.00; Ru 0.00 1.64 -1.67; Ru 1.42 -0.82 -1.67; Ru -1.42 -0.82 -1.67; Zr 2.71 1.57 -1.32; Zr 0.00 -3.14 -1.32; Zr -2.72 1.57 -1.32; Ru 0.00 0.00 -3.83"}, "saddle of the hop": {"energy_over_the_lowest_site_eV": 2.128, "place": "0.6 Å from the site atop an atom", "nearest_neighbours_A": "1 Ru at 2.16, 1 Zr at 2.68", "height_over_the_clean_slab's_outermost_atom_A": 1.47, "most_displaced_atom_of_the_slab": "Ru, by 0.16 Å", "adatom's_Bader_charge_e": 0.1, "adatom's_Hirshfeld_moment_muB": 0.0, "change_in_the_work_function_eV": -0.28, "adatom's_rough_share_of_the_motion_along_the_path": 0.92, "atoms_around_the_adatom_A": "Mo 0.00 0.00 0.00; Ru 0.73 0.04 -2.03; Zr -2.19 0.06 -1.55; Ru -0.72 -2.22 -1.79; Ru -0.71 2.34 -1.80; Ru 2.00 -2.32 -1.92; Zr 3.35 0.03 -1.39; Ru 2.04 2.39 -1.90; Ru -0.74 0.83 -4.04"}, "other site 1": {"energy_over_the_lowest_site_eV": 0.52, "place": "an fcc hollow (above no atom of the second layer)", "nearest_neighbours_A": "3 Ru at 2.35", "height_over_the_clean_slab's_outermost_atom_A": 1.34, "most_displaced_atom_of_the_slab": "Ru, by 0.18 Å", "adatom's_Bader_charge_e": 0.25, "adatom's_Hirshfeld_moment_muB": 0.0, "change_in_the_work_function_eV": -0.36, "atoms_around_the_adatom_A": "Mo 0.00 0.00 0.00; Ru 1.44 0.83 -1.66; Ru -1.44 0.83 -1.66; Ru 0.00 -1.67 -1.66; Zr -2.70 -1.56 -1.35; Zr 2.70 -1.56 -1.35; Zr 0.00 3.11 -1.35"}}, "clean_surface": {"work_function_eV": {"r²SCAN+rVV10": 4.41, "PBEsol": 4.39, "RPBE": 4.13}, "top_layer's_d_band_centre_from_the_Fermi_level_eV": {"r²SCAN+rVV10": {"Ru": -1.38, "Zr": 1.25}}}, "free_atom": {"moment_muB": {"r²SCAN+rVV10": 6.0, "PBEsol": 6.0, "RPBE": 6.0}}, "run_times": ["r²SCAN+rVV10 relaxation of a bulk metal in the DFT code (2 atoms): 12 s on 8 vCPUs (AMD EPYC).", "r²SCAN+rVV10 relaxation of a clean slab (64 atoms): 550 s on 16 vCPUs (AMD EPYC).", "search for sites and paths on the learned potential PET-MAD-S v1.6.0 (65 atoms): 298 s on 8 vCPUs (AMD EPYC).", "r²SCAN+rVV10 single points that steer the search in the DFT code, 6 runs (65 atoms): 218 to 885 s each on 16 vCPUs (AMD EPYC, AMD EPYC 9755, Intel Xeon, Intel Xeon 6975P-C).", "search for sites and paths on the learned potential PET-MAD-S v1.6.0, corrected to the DFT points so far, 2 runs (65 atoms): 230 to 236 s each on 8 vCPUs (AMD EPYC).", "r²SCAN+rVV10 points that settle a minimum, and its search for lower states, in the DFT code, 2 runs (65 atoms): 760 to 831 s each on 16 vCPUs (Intel Xeon).", "r²SCAN+rVV10 points that settle a saddle, and its search for lower states, in the DFT code (65 atoms): 1,928 s on 16 vCPUs (Intel Xeon).", "r²SCAN+rVV10 single point of a clean slab, with the search for lower states, in the DFT code (64 atoms): 496 s on 16 vCPUs (AMD EPYC).", "r²SCAN+rVV10 states of a free atom in the DFT code (1 atoms): 25 s on 8 vCPUs (AMD EPYC).", "r²SCAN+rVV10 single points for the adatom's vibrations in the DFT code, 2 runs (65 atoms): 158 to 321 s each on 16 vCPUs (AMD EPYC, Intel Xeon 6975P-C).", "PBEsol relaxation of a bulk metal in the DFT code (2 atoms): 8 s on 8 vCPUs (AMD EPYC).", "PBEsol relaxation of a clean slab, 2 runs (64 atoms): 23 to 205 s each on 16 vCPUs (AMD EPYC).", "PBEsol single point of a clean slab, with the search for lower states, in the DFT code (64 atoms): 207 s on 16 vCPUs (AMD EPYC).", "PBEsol states of a free atom in the DFT code (1 atoms): 10 s on 8 vCPUs (AMD EPYC).", "PBEsol points that settle a minimum, and its search for lower states, in the DFT code (65 atoms): 449 s on 16 vCPUs (Intel Xeon).", "PBEsol points that settle a saddle, and its search for lower states, in the DFT code (65 atoms): 465 s on 16 vCPUs (AMD EPYC).", "RPBE relaxation of a bulk metal in the DFT code (2 atoms): 8 s on 8 vCPUs (AMD EPYC).", "RPBE relaxation of a clean slab, 2 runs (64 atoms): 34 to 338 s each on 16 vCPUs (Intel Xeon).", "RPBE single point of a clean slab, with the search for lower states, in the DFT code (64 atoms): 342 s on 16 vCPUs (AMD EPYC).", "RPBE states of a free atom in the DFT code (1 atoms): 9 s on 8 vCPUs (AMD EPYC).", "RPBE points that settle a minimum, and its search for lower states, in the DFT code (65 atoms): 484 s on 16 vCPUs (Intel Xeon).", "RPBE points that settle a saddle, and its search for lower states, in the DFT code (65 atoms): 1,020 s on 16 vCPUs (Intel Xeon Platinum 8375C)."]}